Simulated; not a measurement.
{"formula": "Rb2NaVCl6", "space_group": "Fm-3m", "property": "relaxed structure and formation energy", "method": {"name": "r²SCAN+U+rVV10 (U = 1 eV on V)", "program": "dft", "known_error": "On oxides and halides with a U in our tests, it missed measured formation enthalpies by 0.03 eV per atom and volumes by 2% on average. Its competing phases and elements may have used any of our builds. Put on one zero, their energies agreed within 0.13 meV per atom in nine of ten, but about one magnetic run in fifty ended in another state."}, "notes": ["A learned potential took the relaxation's first steps, and DFT finished it. No distortion of lower symmetry was looked for, except any that an order of spins or orbitals brings, so the crystal may be unstable against one.", "The hull is built from a list of measured and predicted phases of these elements, in the same method. Most of those were relaxed by a learned potential and then loosely by DFT, which in a few left the potential's cell as it was.", "The energies of the metals with a U, and of O₂, F₂ and Cl₂, each have a shift that is fitted to measured formation enthalpies.", "The formation energy is relative to bcc Rb, bcc Na, V's fitted energy and Cl₂'s fitted energy.", "Our list of phases has no other structure of this formula, so none was compared.", "The relaxed crystal is itself among the listed phases, one from the Materials Project.", "In our tests on five chlorides and bromides, the gap in r²SCAN with a U was up to 1.5 eV too narrow.", "r²SCAN+U+rVV10 can choose the wrong magnetic order, or give one to a crystal that really has none."], "caution": "Some of these results are doubtful; see the notes after them.", "structure": {"cell": {"a": 10.108}, "sites": [["Rb", "8c", 0.25, 0.25, 0.25], ["Na", "4a", 0, 0, 0], ["V", "4b", 0.5, 0.5, 0.5], ["Cl", "24e", 0.2642, 0, 0]], "relaxed_in": "r²SCAN+U+rVV10 (U = 1 eV on V)", "before_relaxation": {"source": "a calculated one from the Materials Project", "space_group": "Fm-3m", "cell": {"a": 10.329}, "sites": [["Rb", "8c", 0.25, 0.25, 0.25], ["Na", "4a", 0, 0, 0], ["V", "4b", 0.5, 0.5, 0.5], ["Cl", "24e", 0.2683, 0, 0]]}}, "values": {"formation_energy_eV_per_atom": -1.975, "energy_above_hull_meV_per_atom": 0, "band_gap_eV": 1.45, "gap_is_direct": false, "least_direct_gap_eV": 1.61, "density_g_per_cm3": 2.94, "volume_Å3_per_atom": 25.82, "magnetic_order": "ferromagnetic", "kind_of_order_is_decided_in_this_method": false, "net_moment_μB_per_formula_unit": 2.0, "dimensions_of_bonding": 3, "is_polar": false, "nearest_neighbours_Å": {"V–Cl": 2.38, "Na–Cl": 2.67, "Rb–Cl": 3.58}, "neighbours": {"Rb": "12 Cl at 3.58 Å [RbCl₁₂ cuboctahedron]", "Na": "6 Cl at 2.67 Å [NaCl₆ octahedron]", "V": "6 Cl at 2.38 Å [VCl₆ octahedron]", "Cl": "1 V at 2.38 Å, 1 Na at 2.67 Å and 4 Rb at 3.58 Å"}, "lowest_mixture_of_other_formulas": [{"formula": "Rb3V2Cl9", "space_group": "P6_3/mmc", "share_of_atoms": 0.467, "formation_energy_eV_per_atom": -1.888, "structure_is_by_analogy": true}, {"formula": "Rb3VCl6", "space_group": "P2_1/c", "share_of_atoms": 0.333, "formation_energy_eV_per_atom": -2.007, "structure_is_by_analogy": true}, {"formula": "NaCl", "space_group": "Fm-3m", "share_of_atoms": 0.2, "formation_energy_eV_per_atom": -2.091, "structure_is_from": "the Materials Project"}], "energy_above_that_mixture_meV_per_atom": -7}, "notes_on_the_results": {"notes": ["Another state ties with parallel spins, which are shown by convention.", "Through its 6 Cl, Na shares corners with 6 V. Through its 6 Cl, V shares corners with 6 Na. That count leaves out Rb.", "The magnetic order is undecided, since the lowest states are too close to rank with confidence. The spins lie 7.1 Å or more apart and hardly couple, so they would be paramagnetic at all but the lowest temperatures.", "The gap depends on the order: in r²SCAN+U+rVV10 and on the same k-points, another state, with opposed spins and no net moment, has a gap that is 0.14 eV wider.", "Occupations of the d shells' natural orbitals, out of 1 for each spin, with U = 1 eV on V: V, majority 0.99 × 2, 0.28 × 2, 0.13 and minority 0.23 × 2, 0.09, 0.07 × 2.", "The electrons with a U may settle in several states, and this is the lowest that a search found in this cell. The orbitals with a U have less symmetry than the starting structure, and the atoms were free to follow.", "The band gap is indirect, from X to Γ. Both edges of the gap belong to the majority spin. The least direct gap within one spin lies at X."]}, "run_times": {"relaxation_and_ground_state": ["r²SCAN+U+rVV10 single point (10 atoms, 4×4×4 k-mesh, spin-polarised): 40 s on 4 vCPUs (Intel Xeon).", "r²SCAN+U+rVV10 search for the lowest filling of the orbitals, 2 runs (10 atoms, 2×2×2 k-mesh, spin-polarised, light settings): 7 s to 2.7 min each on 4 vCPUs.", "r²SCAN+U+rVV10 single point, 7 runs (10 atoms): from 5 s (3×3×3 k-mesh, spin-polarised, light settings) to 21 s (4×4×4 k-mesh, spin-polarised) on 4 vCPUs, summing to 87 s.", "r²SCAN+U+rVV10 single point, 2 runs (20 atoms, 16 k-points, spin-polarised, light settings): 5 to 9 s each on 16 vCPUs.", "r²SCAN+U+rVV10 relaxation, 5 runs (spin-polarised): from 6 s (10 atoms, 196 k-points, 2 steps) to 17 s (20 atoms, 108 k-points, 2 steps) on 16 vCPUs, summing to 56 s.", "r²SCAN+U+rVV10 single point with band energies, 2 runs (10 atoms, 6×6×6 k-mesh, spin-polarised): 6 s (bands at 8 k-points) and 11 s (bands at 32 k-points) on 16 vCPUs.", "Together these used 43 vCPU-minutes."]}}